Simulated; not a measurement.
{"step": "TiF4* → TiF3* + F*", "covered_by": "F*, 18 in the cell, or 13.2 a nm²", "face": "C54-TiSi₂(111)", "about": "Part of a network of reactions for the thermal atomic layer deposition of TiSi2 on itself. The slab was cut from the crystal at rev-vdW-DF2's lattice (a = 4.805, b = 8.267, c = 8.541 Å), and is 6.9 Å thick, with its lowest 42% of atoms held and Si outermost. In rev-vdW-DF2 it had the lowest surface energy of 26 endings of 9 low-index faces that aren't polar, each in its smallest cell, at chemical potentials midway between those of the film's equilibria with its two neighbouring solids. In rev-vdW-DF2's tests of this slab with Cl, CO and an adatom, a finer k-mesh than the energies' moved an energy of adsorption by up to 0.01 eV (1.1%), a wider cell (where the site was the same) by 0.006 eV (0.5%), and more held layers by 0.04 eV (3.5%), where the percentages are of those energies' mean size. The film is taken to be this form of the crystal, though it may grow in another, or be amorphous.", "method": "Plane-wave PAW DFT in our DFT code. rev-vdW-DF2 made the structures and vibrations, from starts that learned potentials proposed, and r²SCAN+rVV10, optB88-vdW and RPBE are single points on those structures. optB88-vdW is close kin to rev-vdW-DF2, so their agreement shows little. RPBE has no dispersion, so it binds large fragments too weakly, to the slab and to each other. A star marks what is adsorbed. Energies are electronic, with no zero-point energy unless they say so. PET-MAD ran with D3 dispersion. The slab is Ti24Si48, with its lowest 30 atoms held, in a cell of 1.36 nm² by 27.5 Å, with a dipole correction. Its k-mesh is 2×2 shifted for structures and 3×3 for energies, which are extrapolated from a Gaussian smearing of 0.2 eV. Each energy had a search for lower electronic states. rev-vdW-DF2's also tested for a magnet, and the other methods have spin only where it found one. In a bond or a structure the slab's atoms are marked (s) and the layer's (l), and z is from the slab's highest atom under the layer alone. Atoms count as bonded within 1.22 times the sum of their covalent radii plus 0.1 Å, and hollows of different stacking aren't told apart. Wavenumbers are with the slab held still, so by the reduced mass the stretch of a bond to one of its atoms is too low, by up to about half where that atom is much the lighter. The layer is held still too, so the stretch of a heavy atom's bond to one of its light atoms can be several times too low. The layer's copies are spectators, and whatever the equation names is added to them. Every structure has that same count, which stay whole on the slab but are arranged anew, and its energy is taken against the layer alone, as its own search arranged it, which needn't be the lowest way. What is added can squeeze the spectators into the rest of a small cell, which can cost more than on a wide face at this coverage. Only a metal atom that is added, bare or in a complex, may bond to spectators, and not if one of its ligands is their like. Any other bond to one counts as another species, and so as another step. Whether such a layer would form, or last at a process's temperature, isn't tested here. Each reactant and product is at its lowest found, in a cell of its own with the whole layer. But TiF4* was sought by landing the free molecule, so a lower form may lie behind a barrier. A path may pass through such a form, and the values still count from the given one.", "the_layer_alone_in_rev-vdW-DF2": {"copies_by_their_bonds": {"F to 1 Si and 1 Ti": 10, "F to 1 Si": 8}, "it_rebuilds_the_face": "It moves atoms of the slab by up to about 1.6 Å."}, "search": "The learned potential PET-MAD began 36 scans and 80 guesses with the bonds half made, tried tops in 64 further arrangements of the spectators, and refined the lowest.", "known_errors": ["Against 15 barriers of small molecules on Ru, Rh, Ir and NiAl, derived from measurements (three are those of functionals that match molecular beams, one of them RPBE), the mean absolute error was 0.41 eV (46% of the mean size) in rev-vdW-DF2, 0.50 (55%) in r²SCAN+rVV10, 0.35 (39%) in optB88-vdW and 0.16 (18%) in RPBE. On average rev-vdW-DF2 put the 7 from the gas 0.56 eV (77%) too low, the 5 splittings on the surface 0.29 eV (31%) too low and the 3 recombinations 0.28 eV (22%) too high. In rev-vdW-DF2, 29 differences between them of over 0.2 eV (0.87 on average) were 58% off, and 86% had the right sign. So rev-vdW-DF2 missed our pass mark (0.2 eV and 25%, with differences under 50% off and 85% right in sign). RPBE met it. Trends between faces are barely tested. No measured case had a halogen, a precursor or a large ligand, or was on Mo or a silicide.", "In all 26 whole reactions that were checked against tabulated enthalpies (of metal halides, carbonyls and RuO₄), all four methods put the way from the gaseous precursor to the film too far uphill, by a mean 1.6 to 1.9 eV a molecule (47% to 57% of the mean size). Their spread doesn't show this error, and how it's shared among the steps is unknown.", "That check is of clean faces. Among spectators only two values were checked, water's binding among O on Ru and CO's barrier to burning among O on Rh (with 0.44 of a layer, against the measured 0.5), and the mean absolute error was 0.18 eV (20% of the mean size) in rev-vdW-DF2, 0.33 (37%) in r²SCAN+rVV10, 0.18 (21%) in optB88-vdW and 0.27 (30%) in RPBE. These are too few for a pass.", "A lower arrangement may exist. A fragment that is no step's reactant has seldom had such a start.", "Of 161 random states and tops on covered faces, a search twice as long from another seed found one lower by over 0.1 eV for 29 (18%), by 1.12 eV at most, and only a higher one for 25. It found one for 1 of the 2 that had none.", "In 14 random cases with no spin in the narrower cells, VASP's r²SCAN+rVV10 gave the saddles' heights over their two ends within 0.008 eV of this program's on average (1.0% of their mean size), and 0.04 eV at worst."], "outcome": "Its barrier is unknown, which doesn't show that the step is slow. The search with the potential found no path from these reactants to these products. That may mean that the layer leaves it no room or reacts with it, or only that the search failed.", "doubts": ["Some of these results are doubtful; see the notes after them."], "notes_on_the_results": {"doubts": ["TiF4*, with the layer, moves an atom of the slab by about 1.95 Å, so it doesn't simply lie on the face as that was cut.", "In rev-vdW-DF2 1 of 5 starts of TiF4* didn't stay as they were. The lowest of those bonded to a spectator, or changed or pushed off one, 0.74 eV below the given state, which may be short-lived.", "F*, with the layer, moves an atom of the slab by about 1.84 Å, so it doesn't simply lie on the face as that was cut."]}, "run_times": ["a search for a fragment's layers with the learned potential PET-MAD (102 atoms): 4,499 s on 16 vCPUs (AMD EPYC).", "anneals by molecular dynamics, and relaxations with a learned potential, and not DFT (90 atoms): 86 s on one shared H100.", "relaxations with a learned potential, and not DFT (90 atoms): 2 s on one shared H100.", "rev-vdW-DF2 relaxation of a slab in our DFT code, 4 runs (90 atoms): 73 to 214 s each on 16 vCPUs (AMD EPYC).", "rev-vdW-DF2 single point on a slab in our DFT code, with a search for lower electronic states (90 atoms): 208 s on 16 vCPUs (AMD EPYC).", "a search for a fragment's poses with the learned potential PET-MAD (77 atoms): 399 s on 16 vCPUs (AMD EPYC).", "a search for a step's saddles with the learned potential PET-MAD, 2 runs (77 to 95 atoms): 1,692 to 1,750 s each on 16 vCPUs (AMD EPYC).", "a search for a fragment's poses among spectators with the learned potential PET-MAD (95 atoms): 791 s on 16 vCPUs (AMD EPYC)."]}